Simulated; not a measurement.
{"formula": "C11H19N4O4P", "space_group": "P-1", "property": "band gap", "method": {"name": "HSE06, without phonons or spin–orbit coupling, but for the values that name the coupling", "program": "dft", "known_error": "In our tests on crystals of molecules or rare-gas atoms, HSE06's gap was 2 to 4.6 eV narrower than our G₀W₀'s and 3.8 narrower than one measured band gap, though 0.3 above one edge of absorption."}, "notes": ["Coordinates of k are in the reciprocal axes of the conventional cell."], "values": {"band_gap_eV": 5.26, "gap_type": "indirect, but nearly direct", "valence_top_at": "zone-boundary point k = (0.5, 0.5, −0.5)", "conduction_bottom_at": "zone-boundary point k = (0.5, 0, −0.5)", "least_direct_gap_eV": 5.28, "least_direct_gap_at": "zone-boundary point k = (0.5, 0, −0.5)", "band_gap_with_spin_orbit_eV": 5.26}, "structure": {"cell": {"a": 7.536, "b": 10.163, "c": 10.248, "alpha": 115.68, "beta": 104.91, "gamma": 95.8}, "sites": [["C", "2i", 0.02, 0.2779, 0.4414], ["C", "2i", 0.0471, 0.2013, 0.6547], ["C", "2i", 0.0756, 0.5712, 0.2253], ["C", "2i", 0.1086, 0.7387, 0.2915], ["C", "2i", 0.0921, 0.538, 0.8726], ["C", "2i", 0.099, 0.2077, 0.5358], ["C", "2i", 0.1695, 0.1294, 0.7112], ["C", "2i", 0.1836, 0.0952, 0.8393], ["C", "2i", 0.2105, 0.4905, 0.2491], ["C", "2i", 0.2857, 0.5275, 0.9415], ["C", "2i", 0.415, 0.5499, 0.3423], ["H", "2i", 0.0454, 0.0733, 0.8505], ["H", "2i", 0.0404, 0.2261, 0.3305], ["H", "2i", 0.1311, 0.7324, 0.5766], ["H", "2i", 0.1281, 0.7736, 0.2077], ["H", "2i", 0.0894, 0.3981, 0.5002], ["H", "2i", 0.1507, 0.7745, 0.9636], ["H", "2i", 0.2424, 0.7911, 0.3883], ["H", "2i", 0.1888, 0.2038, 0.1698], ["H", "2i", 0.2774, 0.1899, 0.948], ["H", "2i", 0.2405, -0.003, 0.8223], ["H", "2i", 0.2802, 0.4453, 0.983], ["H", "2i", 0.3213, 0.1194, 0.4464], ["H", "2i", 0.3589, 0.4925, 0.8572], ["H", "2i", 0.3697, 0.6369, 0.0373], ["H", "2i", 0.3903, 0.0327, 0.6349], ["H", "2i", 0.4366, 0.6239, 0.4635], ["H", "2i", 0.432, 0.8557, 0.9133], ["H", "2i", 0.483, 0.4578, 0.3321], ["H", "2i", 0.486, 0.6176, 0.3032], ["P", "2i", 0.3961, 0.0587, 0.1899], ["O", "2i", 0.2017, 0.1023, 0.1701], ["O", "2i", 0.3724, 0.9038, 0.0597], ["O", "2i", 0.46, 0.8194, 0.8137], ["O", "2i", 0.4661, 0.0696, 0.3485], ["N", "2i", 0.0523, 0.6721, 0.9018], ["N", "2i", 0.1309, 0.3427, 0.1708], ["N", "2i", 0.2432, 0.141, 0.5221], ["N", "2i", 0.287, 0.0953, 0.6292]], "relaxed_in": "r²SCAN+rVV10", "starting_structure": "a measured one from the Crystallography Open Database"}, "ground_state": {"method": "r²SCAN+rVV10", "program": "dft", "energy_above_hull_meV_per_atom": 145, "band_gap_eV": 4.37, "magnetic_order": "none"}, "notes_on_the_results": {"notes": ["Spin–orbit coupling doesn't change the gap in r²SCAN on this structure, and so is taken not to change HSE06's.", "The remaining notes are on the crystal's structure and ground state.", "Its volume ends 6% smaller than in the measured structure from which it began. The calculation leaves out thermal and zero-point expansion."]}, "run_times": {"this_property": ["HSE06 single point with band energies (78 atoms, 12 k-points, bands at 6 k-points): 42 s on 32 vCPUs (Intel Xeon).", "r²SCAN single point, 2 runs (78 atoms): 19 s (18 k-points) and 52 s (72 k-points) on 16 vCPUs (Intel Xeon).", "r²SCAN single point with band energies, 2 runs (78 atoms, 18 k-points): 32 s (bands at 66 k-points) and 55 s (bands at 60 k-points) on 16 vCPUs (Intel Xeon).", "r²SCAN+SOC single point with band energies (78 atoms, 18 k-points, with a search for the band edges over many further k-points): 50 s on 16 vCPUs (Intel Xeon).", "Together these used 78 vCPU-minutes.", "Of these, the runs added for a study of the band edges with spin–orbit coupling (methods run: r²SCAN, r²SCAN+SOC) used 55 vCPU-minutes.", "A calculation may also rest on runs that weren't added for it."]}}